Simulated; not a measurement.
{"film": "amorphous In₂O₃", "defect": "one added H", "method": "Plane-wave PAW DFT in VASP 6.6.1, with the potentials In_d, Ga_d_GW, Zn, O and H, at 450 eV, in a periodic amorphous cell of about 72 metal atoms, made self-consistent at the one k-point (¼, ¼, ¼). Each run begins with a rough one in PBEsol, which in a charged cell gives a BRMIX warning, as it starts from neutral atoms. Every run is a single point at a structure that r²SCAN relaxed in our DFT code, in a cell that a learned potential had quenched. A defect's structure is a minimum from a search about one site. It needn't be the lowest there, nor its charge the stable one. The cell has one defect for about 100 O, and a uniform background cancels any charge. Its O are matched to the perfect film's by the least movement, which also names any vacant site, and a distance from the defect is from the nearest of that site and its H. r²SCAN and LAK are meta-GGAs, and HSE06 is a screened hybrid. A shift is a core electron's binding energy, as XPS sees it, less its element's mean in the perfect cell. An initial-state shift has no hole, and is that of the depth of r²SCAN's 1s level, for the metals too. A shift with the hole comes from the cost in total energy of taking an electron from one atom's O 1s, In 3d, Ga 2p or Zn 2p shell and out of the cell, while the valence electrons relax, without spin, and the atoms and the other core electrons are held. That cost less the 1s level's depth is set against its mean over eight O, or two atoms of that metal, drawn at random from the perfect cell, and the difference is added to the initial-state shift. A defect's cell is aligned with the perfect one on the levels of the half of the atoms that lie furthest from the defect. The atoms described are any hydroxyl's O, the nearest metal to any H on metal and, where electrons are trapped, the nearby metal or pair of metals whose spheres gain most s electrons in r²SCAN. Beside an H, those must also match the metals that hold the electrons in our DFT code. If that leaves no O or no metal, the most changed one is added, which is that within 4 Å whose 1s level the defect moves most, up or down. In, Ga and Zn count as bonded to O within 2.65, 2.35 and 2.5 Å, and to H within 2.45, 2.2 and 2.25, and H to O within 1.3.", "film's_making": "The film is modelled by 7 cubic, periodic and stoichiometric cells of 180 atoms, with no surface and no hydrogen of their own. A learned potential cooled each from a melt, at 30 K/ps from 1,900 to 700 K, at no pressure. Most compositions were cooled more slowly, but those like this one then tend to crystallise. 5 more of this film's cells were dropped for beginning to crystallise. r²SCAN relaxed the cells to zero pressure, though a cube keeps a shear stress of about 1 GPa, and aged them: it put a vacancy (neutral, and +2) or a proton at each O, or a hydride beside each metal atom, relaxed, undid that and relaxed again, and kept any form that was over 0.04 eV lower with no O–O or metal–metal bond. A wider search can still find lower ones. A sputtered or ALD film isn't made so, and its structure may differ.", "known_errors": "An initial-state shift can have the wrong sign beside a defect: in our first 450 or so defects, r²SCAN's hole added 0.4 to 1.0 eV at a hydroxyl, and took 0.3 to 1.0 eV from a metal with trapped electrons, 0.2 ± 0.1 from a hydride's metal and 0.1 ± 0.2 from an O beside a vacancy. Beside a charged defect that was alone, with no free carriers, the shifts would be roughly 0.2 eV higher for each positive charge and lower for each negative one, which can be 100% of them, and that isn't added. The few drawn atoms leave the zero of the shifts with a hole unsure by about 0.04 eV, or 8% of a shift of 0.5 eV. In five defects' cells, a cutoff of 600 eV or four k-points moved r²SCAN's shifts by at most 0.01 eV, or 2% of their mean size. Between gases, such shifts were within about 5% of those of PySCF with all electrons, though each metal had only two or three gases. No larger cell was tried, and no second code has repeated a film.", "lab_check": "Against hydroxyls' measured O 1s shifts in eight crystalline hydroxides and oxyhydroxides, r²SCAN's were 14% (0.16 eV) off on average, mostly too small, which passes our bar of 25%. LAK's and HSE06's were 12% off. In amorphous InGaZnO₄, ZnGa₂O₄ and ZnAl₂O₄, seven separations of O 1s from a metal's line, less the same in that metal's own oxide, were 92% (0.23 eV) off in r²SCAN, which misses that bar, though the sources themselves scatter by 0.1 to 0.3 eV. The shifts of metal–metal bonds in GaSe and InSe had the right sign and were 33% too small, but are too few for a test. No shift at a vacancy or a hydride was checked.", "series": "XPS shifts: added H atoms in amorphous In₂O₃", "cell": {"name": "cell 4, site 143", "atoms_with_no_defect": "In72 O108", "side_Å": 13.44, "film's_density_g/cm³": 6.77}, "charge": "−1", "hydrogen_is": "H on metal", "atoms_within_4_Å_of_the_defect_or_described_below,_by_their_numbers_in_this_cell,_xyz_in_Å": "H 180: 0.00 0.00 0.00; In 24: -0.71 -1.66 0.45; In 27: 1.12 1.46 0.29; O 122: -0.92 2.17 -0.43; O 81: 2.31 -0.13 1.06; O 74: -2.53 -0.46 0.74; In 60: -1.80 1.34 1.46; O 168: -1.69 -1.03 -1.80; O 161: 0.98 -2.43 -0.62; In 35: -1.35 1.00 -2.14; O 112: 0.07 1.97 2.18; O 143: -0.13 -1.99 2.55; In 8: 2.97 -1.69 -0.35; O 73: 1.96 2.50 -1.42; O 138: 2.80 -0.52 -2.14; O 98: 0.09 1.09 -3.53; In 32: 2.07 -1.41 2.89; O 85: -1.54 -3.53 0.27; O 162: -1.71 0.54 3.48; O 142: 2.61 2.56 1.53", "about_this_form": ["This form came from a search for H on metal, which usually isn't the lowest at this charge: in r²SCAN a hydroxyl beside a metal–metal bond is often lower.", "The film doesn't go back once this defect is undone, so its changes include a lasting rearrangement."], "atoms": [{"line": "O 1s of atom 168", "is": "the most changed O within 4 Å", "neighbours_(and_how_many_O_each_metal_has)": "In at 2.09 Å (4 O), In at 2.12 Å (5 O), In at 2.20 Å (7 O), In at 2.54 Å (5 O)", "from_the_defect_Å": 2.68, "in_the_perfect_film": "In at 2.10 Å (5 O), In at 2.15 Å (5 O), In at 2.19 Å (7 O), In at 2.38 Å (6 O)", "moved_from_there_Å": 0.07, "initial-state_shift_in_r²SCAN_eV": 0.04, "of_which_the_change_from_the_perfect_film_eV": 0.19, "shift_with_the_hole_eV": {"r²SCAN": -0.03, "LAK": -0.04, "HSE06": -0.03}}, {"line": "In 3d of atom 24", "is": "the nearest metal to an H on metal", "neighbours": "O at 2.05, 2.14, 2.19, 2.20 and 2.54 Å; H at 1.86 Å; nearest metal In at 3.13 Å", "from_the_defect_Å": 1.86, "in_the_perfect_film": "O at 2.10, 2.11, 2.17, 2.25, 2.36 and 2.38 Å; nearest metal In at 3.13 Å", "moved_from_there_Å": 0.17, "initial-state_shift_in_r²SCAN_eV": -0.25, "of_which_the_change_from_the_perfect_film_eV": 0.0, "shift_with_the_hole_eV": {"r²SCAN": -0.43, "LAK": -0.46, "HSE06": -0.45}}], "other_atoms_within_4_Å": {"columns": "the atom (and its neighbours), its distance from the defect in Å, its initial-state shift in r²SCAN, and the change in that from the perfect film, in eV", "rows": ["In 27 (5 O and 1 H, was 5 O) 1.87 0.56 0.31", "O 122 (In4) 2.40 0.40 -0.14", "O 81 (In4) 2.54 0.08 -0.14", "O 74 (In4) 2.67 -0.06 0.18", "In 60 (5 O) 2.68 0.10 0.04", "O 161 (In3) 2.69 -0.60 -0.07", "In 35 (4 O, was 5 O) 2.72 0.30 0.20", "O 112 (In4) 2.94 0.43 0.07", "O 143 (In4, was In3) 3.24 -0.07 0.16", "In 8 (6 O) 3.44 -0.11 0.01", "O 73 (In4) 3.48 0.28 0.00", "O 138 (In4) 3.56 -0.05 0.03", "O 98 (In4) 3.69 0.05 0.11", "In 32 (6 O) 3.83 0.20 0.16", "O 85 (In3) 3.86 -0.72 0.03", "O 162 (In4) 3.91 0.38 -0.10", "O 142 (In4) 3.96 0.10 -0.10"]}, "initial-state_shifts_in_r²SCAN_of_the_cell's_108_O": {"mean_change_from_the_perfect_film_of_the_13_within_4_Å_eV": 0.02, "greatest_eV": {"here": 0.65, "at_the_same_sites_in_the_perfect_film": 0.6}, "number_over_+0.8_eV": {"here": 0, "at_the_same_sites_in_the_perfect_film": 0}}, "rough_addition_to_the_shifts_beside_the_defect_if_it_were_alone,_with_no_background_or_free_carriers,_as_a_point_charge_in_the_film's_calculated_static_permittivity_eV": -0.16, "mean_seconds_for_one_hole_on_16_vCPUs,_with_the_last_two_starting_from_r²SCAN's_orbitals": {"the start in PBEsol": 192, "r²SCAN": 297, "LAK": 424, "HSE06": 1970}, "run_times": ["r²SCAN ground state, with core levels and field gradients, in VASP, 2 runs (180 to 181 atoms): 711 to 721 s each on 16 vCPUs (AMD EPYC).", "single points with a core hole in r²SCAN, then LAK, then HSE06, in VASP, 2 runs (181 atoms): 2,445 to 3,327 s each on 16 vCPUs (AMD EPYC).", "LAK ground state, with core levels and field gradients, in VASP (181 atoms): 808 s on 16 vCPUs (Intel Xeon).", "HSE06 ground state, with core levels and field gradients, in VASP (181 atoms): 3,671 s on 16 vCPUs (AMD EPYC)."]}